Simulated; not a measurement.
{"formula": "CoSi", "space_group": "Pm-3m", "property": "relaxed structure and formation energy", "method": {"name": "r²SCAN", "program": "dft", "known_error": "On magnetic metals in our tests, it missed measured formation enthalpies by 0.08 eV per atom and volumes by 2% on average."}, "notes": ["A learned potential took the relaxation's first steps, and DFT finished it. No distortion of lower symmetry was looked for, except any that an order of spins or orbitals brings, so the crystal may be unstable against one.", "The hull is built from a list of measured and predicted phases of these elements, in the same method. Most of those were relaxed by a learned potential and then loosely by DFT, which in a few left the potential's cell as it was.", "In our tests the cohesive energies of 22 transition metals missed by 0.4 eV per atom on average, and a compound carries its elements' errors in proportion.", "The states at the Fermi level are averaged over about 0.1 eV.", "The formation energy is relative to ferromagnetic fcc Co (lower in r²SCAN than its usual form) and diamond Si.", "A real form can lie above another if it is made at high pressure or temperature. DFT can also misrank two forms, as r²SCAN puts rutile above anatase, and hcp Co above bcc.", "r²SCAN puts the magnetic metals Cr, Fe and Co too low in energy beside many of their compounds, so one that has been made can seem unstable, most of all where that element is among its competing phases. In our tests, the formation energies of CoSb, Co₂P, Zr₂Co, HfCo₂, FeGe, FeSi and Cr₃Si lay about 0.1 to 0.2 eV per atom above measured ones, but those of Pt's alloys with Cr or Fe (CrPt₃, FePt, FePt₃ and Fe₃Pt) lay about as far below.", "r²SCAN can give a metal moments that are too large, or that the real one lacks, and can choose the wrong order."], "values": {"formation_energy_eV_per_atom": -0.325, "energy_above_hull_meV_per_atom": 154, "cohesive_energy_eV_per_atom": 5.02, "band_gap_eV": 0.0, "states_at_fermi_level_per_eV_per_atom": 0.29, "unenhanced_sommerfeld_coefficient_mJ_per_K2_per_mol_of_atoms": 0.68, "density_g_per_cm3": 6.85, "volume_Å3_per_atom": 10.55, "magnetic_order": "ferromagnetic", "kind_of_order_is_decided_in_this_method": true, "net_moment_μB_per_formula_unit": 0.92, "dimensions_of_bonding": 3, "is_polar": false, "nearest_neighbours_Å": {"Co–Si": 2.39}, "neighbours": {"Co": "8 Si at 2.39 Å and 6 Co at 2.76 Å", "Si": "8 Co at 2.39 Å and 6 Si at 2.76 Å"}, "lowest_mixture_of_other_formulas": [{"formula": "Co5Si3", "space_group": "Pbam", "share_of_atoms": 0.571, "formation_energy_eV_per_atom": -0.353, "structure_is_by_analogy": true}, {"formula": "CoSi2", "space_group": "Fm-3m", "share_of_atoms": 0.429, "formation_energy_eV_per_atom": -0.401, "structure_is_from": "the Materials Project"}], "energy_above_that_mixture_meV_per_atom": 48}, "measured": ["Measured on CoSi (P213): Sommerfeld coefficient 0.65 mJ/(K²·mol of atoms).", "Measured on CoSi (P213): Sommerfeld coefficient 0.5 mJ/(K² mol of atoms) (at a low temperature, from the heat capacity, on a single crystal).", "Measured on CoSi (P213): density 6.58 g/cm³.", "Measured on CoSi (cubic, P213): density 6.65 g/cm³.", "Measured on CoSi (FeSi type, P213): density 6.592 g/cm³ (X-ray).", "Measured on CoSi (P213): formation enthalpy -100 kJ/mol (298 K).", "Measured on CoSi (FeSi type, P213): formation enthalpy -24 kcal/mol.", "Measured on CoSi (P213): formation enthalpy -100.8 kJ/mol (298 K)."], "structure": {"cell": {"a": 2.763}, "sites": [["Co", "1a", 0, 0, 0], ["Si", "1b", 0.5, 0.5, 0.5]], "relaxed_in": "r²SCAN", "before_relaxation": {"source": "a calculated one from the Materials Project", "space_group": "Pm-3m", "cell": {"a": 2.781}, "sites": [["Co", "1a", 0, 0, 0], ["Si", "1b", 0.5, 0.5, 0.5]]}}, "notes_on_the_results": {"notes": ["The crystal lies 154 meV per atom above another structure of this formula, a measured one (COD 1010036) in space group P2_13. That structure has a formation energy of −0.479 eV per atom and 10.5 Å³ per atom, and is listed with 8 atoms in its primitive cell. On its own mesh of k-points, that structure's gap is zero in r²SCAN.", "The relaxed crystal is itself among the listed phases, one from the Materials Project, and the Materials Project or the COD lists a sample in its space group."]}, "run_times": {"relaxation_and_ground_state": ["r²SCAN single point, 9 runs: from 1 s (2 atoms, 3,456 k-points, light settings) to 34 s (8 atoms, 972 k-points, spin-polarised) on 4 vCPUs, summing to 2.1 min.", "r²SCAN relaxation, 3 runs (spin-polarised): from 20 s (2 atoms, 4,394 k-points, 4 steps) to 62 s (4 atoms, 968 k-points, 7 steps) on 4 vCPUs (Intel Xeon), summing to 2.1 min.", "r²SCAN relaxation, 2 runs (spin-polarised): 58 s (4 atoms, 4,624 k-points, 5 steps) and 60 s (8 atoms, 484 k-points, 7 steps) on 16 vCPUs.", "r²SCAN single point with band energies (2 atoms, 9,826 k-points, bands at 338 k-points, spin-polarised): 16 s on 4 vCPUs (Intel Xeon).", "Together these used 50 vCPU-minutes."]}}